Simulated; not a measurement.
{"formula": "Ce2O2(CN2)", "space_group": "P6_3/mmc", "property": "relaxed structure and formation energy", "method": {"name": "r²SCAN", "program": "dft", "known_error": "On compounds other than oxides and halides in our tests, it missed measured formation enthalpies by 0.06 eV per atom and volumes by 1.6% on average. Its competing phases and elements may have used any of our builds. Put on one zero, their energies agreed within 0.13 meV per atom in nine of ten, but about one magnetic run in fifty ended in another state."}, "notes": ["A learned potential took the relaxation's first steps, and DFT finished it. No distortion of lower symmetry was looked for, except any that an order of spins or orbitals brings, so the crystal may be unstable against one.", "The hull is built from a list of measured and predicted phases of these elements, in the same method. Most of those were relaxed by a learned potential and then loosely by DFT, which in a few left the potential's cell as it was.", "The formation energy is relative to fcc Ce, graphite, O₂ molecules and N₂ molecules.", "r²SCAN leaves the 4f electron of trivalent Ce at the Fermi level, which can make an insulator a metal. A partly filled 4f shell has several states in r²SCAN, and a calculation can end in one that is up to 0.1 eV per atom above the lowest.", "Beside the open 4f shell of trivalent Ce, Eu or Yb, the gap in r²SCAN usually opens at the 4f levels, and was 4 to 8 times too narrow in our tests on five oxides.", "r²SCAN can choose the wrong magnetic order, or give one to a crystal that really has none.", "The moment on Ce is the spin alone, without the orbital moment, which opposes the spin and is usually larger."], "caution": "Some of these results are doubtful; see the notes after them.", "structure": {"cell": {"a": 3.937, "c": 16.72}, "sites": [["Ce", "4f", "1/3", "2/3", 0.0909], ["C", "2b", 0, 0, 0.25], ["O", "4f", "1/3", "2/3", 0.5519], ["N", "4e", 0, 0, 0.1765]], "relaxed_in": "r²SCAN", "before_relaxation": {"source": "a guess, made by putting other elements into another crystal's structure, and relaxing or resizing it with learned potentials", "space_group": "P6_3/mmc", "cell": {"a": 3.906, "c": 16.789}, "sites": [["Ce", "4f", "1/3", "2/3", 0.0913], ["C", "2b", 0, 0, 0.25], ["O", "4f", "1/3", "2/3", 0.552], ["N", "4e", 0, 0, 0.1768]]}}, "values": {"formation_energy_eV_per_atom": -2.276, "energy_above_hull_meV_per_atom": 0, "cohesive_energy_eV_per_atom": 6.68, "band_gap_eV": 0.69, "gap_is_direct": true, "least_direct_gap_eV": 0.69, "density_g_per_cm3": 5.21, "volume_Å3_per_atom": 16.03, "magnetic_order": "antiferromagnetic", "kind_of_order_is_decided_in_this_method": true, "net_moment_μB_per_formula_unit": 0.0, "dimensions_of_bonding": 3, "is_polar": false, "nearest_neighbours_Å": {"C–N": 1.23, "Ce–O": 2.36}, "neighbours": {"Ce": "4 O (3 at 2.36 and 1 at 2.39 Å) and 3 N at 2.69 Å", "C": "2 N at 1.23 Å (180° apart)", "O": "4 Ce (3 at 2.36 and 1 at 2.39 Å)", "N": "1 C at 1.23 Å and 3 Ce at 2.69 Å"}, "shortest_distances_of_other_pairs_Å": {"Ce–Ce": 3.8}, "lowest_mixture_of_other_formulas": [{"formula": "Ce7O12", "space_group": "R-3", "share_of_atoms": 0.388, "formation_energy_eV_per_atom": -3.749, "structure_is_from": "the Materials Project"}, {"formula": "Ce2O(CN2)2", "space_group": "C2/c", "share_of_atoms": 0.367, "formation_energy_eV_per_atom": -1.417, "structure_is_by_analogy": true}, {"formula": "Ce2(CN2)N2", "space_group": "P-3m1", "share_of_atoms": 0.214, "formation_energy_eV_per_atom": -1.243, "structure_is_from": "our own calculations"}, {"formula": "C", "share_of_atoms": 0.031}], "energy_above_that_mixture_meV_per_atom": -35}, "notes_on_the_results": {"notes": ["Through its 4 O and 3 N, Ce shares edges with 9 Ce. That count leaves out C.", "Another structure of this formula, one from the Materials Project in space group P-3m1, lies 2 meV per atom below the crystal, which counts as a tie, and has nearly the same volume.", "The relaxed crystal is itself among the listed phases, one built by analogy with a form of Y₂CO₂N₂.", "In rougher runs, whose k-points may differ, another magnetic order lies only 1.6 meV per Ce above the one that is given, and has a gap in r²SCAN that is about 0.3 eV narrower.", "The band gap is direct, at K."]}, "run_times": {"relaxation_and_ground_state": ["The learned potential PET-MAD, first guess at the structure, which DFT may not use (14 atoms): 12 s on 4 vCPUs (AMD EPYC).", "r²SCAN single point, 9 runs (14 atoms, spin-polarised): from 38 s to 2.6 min (both of those: 98 k-points, light settings) on 4 vCPUs (Intel Xeon), summing to 10 min.", "r²SCAN single point, 6 runs (spin-polarised): from 47 s (14 atoms, 400 k-points) to 96 s (28 atoms, 48 k-points, light settings) on 16 vCPUs (Intel Xeon), summing to 7.2 min.", "r²SCAN relaxation (14 atoms, 128 k-points, spin-polarised, 8 steps): 78 s on 16 vCPUs (Intel Xeon).", "r²SCAN single point (14 atoms, 98 k-points, light settings): 8 s on 4 vCPUs (Intel Xeon).", "r²SCAN single point with band energies, 2 runs (14 atoms, 300 k-points, spin-polarised): 28 s (bands at 11 k-points) and 63 s (bands at 79 k-points) on 16 vCPUs (Intel Xeon).", "Together these used 3.4 vCPU-hours."]}}